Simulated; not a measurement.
{"formula": "Fr2TlSbI6", "space_group": "Fm-3m", "property": "refractive index and optical absorption", "method": {"name": "r²SCAN+rVV10 by independent particles, moved to HSE06's gap, without excitons, local fields, phonons or spin–orbit coupling", "program": "dft", "known_error": "In our test on PbTe, whose gap spin–orbit coupling nearly closes, this method falsely made it a solar cell of 28% efficiency."}, "notes": ["The onsets share the error of HSE06's gap. In our tests on ten halides of Tl or Pb, HSE06 without spin–orbit coupling missed the measured gap by 0.3 eV on average, either way.", "In our tests on five halides of Tl or Pb, HSE06's gap with the coupling was 0.4 to 1.0 eV narrower than the measured one.", "The remaining notes are on the crystal's structure and ground state.", "Nearly all the compounds of Fr from which the hull is built are copies of like elements' compounds, so a missing competing phase is likelier than usual.", "The ground state's two gaps alone don't show whether spin–orbit coupling has inverted the bands.", "Without spin–orbit coupling, the gap in r²SCAN+rVV10 of a halide of Tl or Pb is typically about 10% too narrow.", "With spin–orbit coupling a gap in r²SCAN+rVV10 is usually too narrow, unless the bands are inverted, so it needn't be nearer the real one than the gap without."], "caution": "Some of these results are doubtful; see the notes after them.", "values": {"refractive_index_at_long_wavelengths": 2.66, "electronic_permittivity": 7.07, "refractive_index_at_589_nm": 3.15, "abbe_number": null, "onset_of_direct_absorption_at_1_per_μm_eV": 1.02, "onset_above_band_gap_eV": 0.04, "onset_of_direct_absorption_at_10_per_μm_eV": 1.83, "direct_absorption_at_589_nm_per_μm": 24, "efficiency_of_an_ideal_solar_cell_0.5_μm_thick_by_direct_absorption_percent": 29.6}, "structure": {"cell": {"a": 12.441}, "sites": [["Fr", "8c", 0.25, 0.25, 0.25], ["Tl", "4a", 0, 0, 0], ["Sb", "4b", 0.5, 0.5, 0.5], ["I", "24e", 0.2592, 0, 0]], "relaxed_in": "r²SCAN+rVV10", "starting_structure": "a guess, made by putting other elements into another crystal's structure, with its cell estimated from like compounds, by learned potentials and a fit to DFT's volumes"}, "ground_state": {"method": "r²SCAN+rVV10", "program": "dft", "energy_above_hull_meV_per_atom": 36, "magnetic_order": "none"}, "notes_on_the_results": {"notes": ["Spin–orbit coupling takes much of HSE06's gap, so this spectrum, which lacks it, may be far from the real one.", "Every transition is moved up by 0.18 eV, which makes the least direct gap 0.98 eV, as in HSE06. That is also its band gap.", "The transition across r²SCAN+rVV10's least direct gap, at Γ, is allowed: its Kane energy 2|p|²/m is 10.61 eV, as a mean over polarisations. That is summed over the 3 transitions within about 0.03 eV of the lowest.", "Up to 8 eV, the mean ε₂, smoothed by 0.1 eV, has peaks of 8.0 at 2.9 eV, 5.3 at 3.7 eV and 5.5 at 7.0 eV.", "Light of 589 nm lies above the direct gap, so the index there is the real part of a complex one, which we haven't tested and which can change fast with the wavelength. The index doesn't rise from 656 nm to 486, where it is 3.20 and 2.75, so it has no Abbe number.", "Sunlight (AM1.5G) offers 49.1 mA/cm² above the band gap of 0.98 eV, of which a film 500 nm thick on a mirror, with no reflection at its front, absorbs 46.3. With only the radiative loss of a perfect absorber with that gap, a film's efficiency would be 29.6%.", "Spin–orbit coupling, which is left out, narrows the least direct gap by 0.69 eV, and may move the onsets by as much. A solar cell's efficiency could be far from this one.", "Spin–orbit coupling may invert these bands, which would make this spectrum's edge false."]}, "run_times": {"this_property": ["HSE06 single point with band energies (10 atoms, 3×3×3 k-mesh, bands at 1 k-point): 15 s on 32 vCPUs (Intel Xeon).", "r²SCAN+rVV10 single point with independent-particle optics, 2 runs (10 atoms, 4×4×4 k-mesh): 37 s (1 k-point for the optics, 20 empty bands) and 3.8 min (79 empty bands, k·p interpolation between the k-points) on 4 vCPUs (Intel Xeon).", "Together these used 26 vCPU-minutes."]}}